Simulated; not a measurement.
{"formula": "Ba2SrPt4Sb3", "space_group": "P-4m2", "property": "Bader charges", "method": {"name": "r²SCAN+rVV10, with Bader's analysis of the density", "program": "our DFT code", "known_error": "In our tests on over 100 crystals, our DFT code's and VASP's mean charges of an element differed by 0.01 e in the median, and by about 0.3 e at most, in perchlorates, where our DFT code's match a calculation with all the electrons."}, "notes": ["Sites are numbered by element in the order of the structure's list, and are given only where an element's atoms differ by 0.05 e or more.", "A Bader charge is not an oxidation state: in a salt it's usually smaller, and in an alloy it also counts how the atoms share the space.", "Our own script averages the atoms' charges, and gives any maximum of the density on a bond between two like atoms of a non-metal or metalloid to those atoms.", "Electrons between the atoms, as in an electride, count as an atom's unless the density has a maximum there.", "The values leave out spin–orbit coupling."], "values": {"mean_charges_e": {"Ba": 1.3, "Sr": 1.29, "Pt": -1.06, "Sb": 0.12}, "charges_of_unlike_sites_e": {"Pt1": -0.88, "Pt2": -0.91, "Pt3": -1.23, "Sb1": -0.35, "Sb2": 0.36}, "mean_basin_volumes_Å3": {"Ba": 26.1, "Sr": 17.6, "Pt": 26.9, "Sb": 24.6}}, "structure": {"cell": {"a": 4.763, "c": 11.065}, "sites": [["Ba", "2g", 0, 0.5, 0.2688], ["Sr", "1a", 0, 0, 0], ["Pt", "1c", 0.5, 0.5, 0.5], ["Pt", "1d", 0, 0, 0.5], ["Pt", "2g", 0, 0.5, 0.8526], ["Sb", "1b", 0.5, 0.5, 0], ["Sb", "2g", 0, 0.5, 0.6155]], "relaxed_in": "r²SCAN+rVV10", "starting_structure": "a calculated one from the Alexandria database"}, "ground_state": {"method": "r²SCAN+rVV10", "program": "our DFT code", "energy_above_hull_meV_per_atom": 101, "magnetic_order": "none"}, "run_times": {"this_property": ["Our DFT code, r²SCAN+rVV10 single point with Bader charges (10 atoms, 384 k-points): 75 s on 4 vCPUs (Intel Xeon)."]}}